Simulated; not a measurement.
{"formula": "Rb2PdP2", "space_group": "Cmcm", "property": "electric field gradients and quadrupole couplings", "method": {"name": "r²SCAN+rVV10", "program": "dft", "known_error": "In our tests on 74 crystals, 83 quadrupole couplings of various elements lay typically 10% from the measured ones, and within 25% four times in five, though small ones can be far off."}, "notes": ["The gradients are for atoms at rest. Vzz is the tensor's principal value of largest size. A coupling is the size of eQVzz/h, for the isotope's tabulated quadrupole moment Q (Stone, IAEA, INDC(NDS)-0833, 2021). A site's number counts its element's sites in the structure's order.", "The remaining notes are on the crystal's structure and ground state.", "The gap in r²SCAN+rVV10 is typically 20 to 30% too narrow, by our tests."], "caution": "Some of these results are doubtful; see the notes after them.", "values": {"sites": {"Rb1": {"Vzz_1e21_V_per_m2": 4.22, "asymmetry": 0.96, "Vzz_axis": "along a", "isotope": "87Rb", "quadrupole_coupling_size_MHz": 13.6, "highest_NQR_line_MHz": 7.79}, "Rb2": {"Vzz_1e21_V_per_m2": 4.87, "asymmetry": 0.8, "Vzz_axis": "along b", "isotope": "87Rb", "quadrupole_coupling_size_MHz": 15.7, "highest_NQR_line_MHz": 8.66}, "Pd": {"Vzz_1e21_V_per_m2": null}, "P": {"Vzz_1e21_V_per_m2": 4.28, "asymmetry": 0.24}}}, "structure": {"cell": {"a": 6.526, "b": 14.4, "c": 5.987}, "sites": [["Rb", "4c", 0, 0.2113, 0.25], ["Rb", "4c", 0, 0.5826, 0.25], ["Pd", "4a", 0, 0, 0], ["P", "8g", 0.1662, 0.8929, 0.25]], "relaxed_in": "r²SCAN+rVV10", "starting_structure": "a calculated one from the Materials Project"}, "ground_state": {"method": "r²SCAN+rVV10", "program": "dft", "energy_above_hull_meV_per_atom": 0, "magnetic_order": "none"}, "notes_on_the_results": {"notes": ["In 10²¹ V/m², Vzz comes out as +3.88 (asymmetry 0.19) at Pd. That isn't given as a value, since it's what is left of large parts that cancel, on which our codes have disagreed.", "Where the asymmetry is near 1, Vzz's sign and axis say little."]}, "run_times": {"this_property": ["r²SCAN+rVV10 single point with electric field gradients (10 atoms, 160 k-points): 29 s on 4 vCPUs (Intel Xeon)."]}}